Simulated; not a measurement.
{"formula": "NaLa2InSe4", "space_group": "P2/m", "property": "Bader charges", "method": {"name": "r²SCAN+rVV10, with Bader's analysis of the density", "program": "our DFT code", "known_error": "In our tests on over 100 crystals, our DFT code's and VASP's mean charges of an element differed by 0.01 e in the median, and by about 0.3 e at most, in perchlorates, where our DFT code's match a calculation with all the electrons."}, "notes": ["Sites are numbered by element in the order of the structure's list, and are given only where an element's atoms differ by 0.05 e or more.", "A Bader charge is not an oxidation state: in a salt it's usually smaller, and in an alloy it also counts how the atoms share the space.", "Our own script averages the atoms' charges, and gives any maximum of the density on a bond between two like atoms of a non-metal or metalloid to those atoms."], "caution": "The crystal's structure or ground state is in some doubt; see the notes after the results.", "structure": {"cell": {"a": 7.569, "b": 4.365, "c": 7.691, "beta": 109.26}, "sites": [["Na", "1a", 0, 0, 0], ["La", "1f", 0, 0.5, 0.5], ["La", "1g", 0.5, 0, 0.5], ["In", "1e", 0.5, 0.5, 0], ["Se", "2m", 0.2404, 0, 0.7255], ["Se", "2n", 0.2541, 0.5, 0.2698]], "relaxed_in": "r²SCAN+rVV10", "starting_structure": "a calculated one from the Alexandria database"}, "values": {"mean_charges_e": {"Na": 0.88, "La": 1.83, "In": 0.59, "Se": -1.28}, "charges_of_unlike_sites_e": {"Se1": -1.25, "Se2": -1.31}, "mean_basin_volumes_Å3": {"Na": 10.9, "La": 22.2, "In": 28.8, "Se": 38.9}}, "ground_state": {"method": "r²SCAN+rVV10", "program": "our DFT code", "energy_above_hull_meV_per_atom": 77, "magnetic_order": "none"}, "notes_on_the_results": {"notes": ["The remaining notes are on the crystal's structure and ground state.", "At its size, the gap in r²SCAN+rVV10 is typically 20 to 40% too narrow, by our tests, and can be under half the real one."]}, "run_times": {"this_property": ["Our DFT code, r²SCAN+rVV10 single point with Bader charges (8 atoms, 144 k-points): 23 s on 4 vCPUs (Intel Xeon)."]}}